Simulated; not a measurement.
{"step": "Mo(N(CH3)2)2N* → Mo(N(CH3)2)N* + N(CH3)2*", "face": "β-Mo₂N(001)", "about": "Part of a network of reactions for the thermal atomic layer deposition of Mo2N on itself. The slab was cut from the crystal at rev-vdW-DF2's lattice (a = 4.244, c = 7.987 Å), and is 10.3 Å thick, with its lowest 67% of atoms held and Mo and N outermost. In rev-vdW-DF2 it had the lowest surface energy of 12 endings with the film's own formula, of 8 low-index faces that aren't polar, each in its smallest cell. In rev-vdW-DF2's tests of this slab with Cl, CO and an adatom, a finer k-mesh than the energies' moved an energy of adsorption by up to 0.03 eV (1.3%), a wider cell (where the site was the same) by 0.01 eV (0.4%), and more held layers by 0.01 eV (0.6%), where the percentages are of those energies' mean size. In rev-vdW-DF2 3.5% of the bulk crystal's phonon modes are imaginary, down to 125i cm⁻¹, so it may distort, though this slab didn't. By that functional's static energies this ending would take up more N wherever the film is stable, so a lone fragment here binds to a face that would probably be partly covered. Vibrations are taken on a rigid slab, so by the reduced mass the stretch of a bond to one of its N, other than H's, can be a quarter or more too low. The film is taken to be this form of the crystal, though it may grow in another, or be amorphous.", "method": "Plane-wave PAW DFT in our DFT code. rev-vdW-DF2 made the structures and vibrations, from starts that learned potentials proposed, and r²SCAN+rVV10, optB88-vdW and RPBE are single points on those structures. optB88-vdW is close kin to rev-vdW-DF2, so their agreement shows little, and RPBE has no dispersion, so it binds large fragments too weakly. A star marks what is adsorbed. Each fragment is alone in its cell on a clean face, where a film that grows is crowded and rough. Energies are electronic, with no zero-point energy unless they say so. The slab is Mo72N36, with its lowest 72 atoms held, in a cell of 1.08 nm² by 27.5 Å, with a dipole correction. Its k-mesh is 2×2 shifted for structures and 3×3 shifted for energies, which are extrapolated from a Gaussian smearing of 0.2 eV. Each energy had a search for lower electronic states. rev-vdW-DF2's also tested for a magnet, and the other methods have spin only where it found one. Wavenumbers are with the slab held still, so by the reduced mass the stretch of a bond to one of its atoms is too low, by up to about half where that atom is much the lighter. Reactants and products are each at their lowest found, and apart, from runs that aren't among those timed here. Atoms count as bonded within 1.22 times the sum of their covalent radii plus 0.1 Å, and hollows of different stacking aren't told apart.", "search": "The learned potential PET-MAD began 18 scans and 40 guesses with the bonds half made, and refined the lowest, which it also tried at 24 other places. Another learned potential climbed from 32 copies of the lowest tops. DFT tried 2 of the lowest paths, and a lower one may exist. Moves between sites and conformers are taken to be faster than the step. One calculator jumped between all these structures, which is the likely cause of any warning on its trajectory's energy.", "known_errors": ["Against 15 barriers of small molecules on Ru, Rh, Ir and NiAl, derived from measurements (three are those of functionals that match molecular beams, one of them RPBE), the mean absolute error was 0.41 eV (46% of the mean size) in rev-vdW-DF2, 0.50 (55%) in r²SCAN+rVV10, 0.35 (39%) in optB88-vdW and 0.16 (18%) in RPBE. On average rev-vdW-DF2 put the 7 from the gas 0.56 eV (77%) too low, the 5 splittings on the surface 0.29 eV (31%) too low and the 3 recombinations 0.28 eV (22%) too high. In rev-vdW-DF2, 29 differences between them of over 0.2 eV (0.87 on average) were 58% off, and 86% had the right sign. So rev-vdW-DF2 missed our pass mark (0.2 eV and 25%, with differences under 50% off and 85% right in sign). RPBE met it. Trends between faces are barely tested. No measured case had a halogen, a precursor or a large ligand, or was on Mo or a silicide.", "In all 26 whole reactions that were checked against tabulated enthalpies (of metal halides, carbonyls and RuO₄), all four methods put the way from the gaseous precursor to the film too far uphill, by a mean 1.6 to 1.9 eV a molecule (47% to 57% of the mean size). Their spread doesn't show this error, and how it's shared among the steps is unknown.", "A random 162 steps were searched again on PET-MAD alone, about three times as hard and from another seed. In rev-vdW-DF2 its top was over 0.1 eV lower (about 14% of a typical barrier) in 24, and that much higher in 11. Only 10 of the lower ones were converged saddles that lead to the products, and those were at most 0.5 eV lower.", "As a test of the program alone, VASP made r²SCAN+rVV10 single points on the same structures for 1099 steps of smaller fragments without spin. Its barriers differed from our DFT code's by a mean 0.004 eV (0.6% of their mean size), and by at most 0.03."], "outcome": "The top is a saddle that was converged on DFT's forces, with a negative curvature along its mode. DFT relaxations from its two sides gave the structures before and after it. Those could stop at 0.05 eV/Å, so either may be a shelf and no true minimum.", "top_above_the_reactants_eV": {"r²SCAN+rVV10": 1.61, "optB88-vdW": 1.53, "RPBE": 1.74}, "reaction_energy_eV": {"rev-vdW-DF2": 0.68, "r²SCAN+rVV10": 0.68, "optB88-vdW": 0.71, "RPBE": 0.61, "range": "0.10 eV, 15% of their mean size (0.03 eV without RPBE)", "signs": "agree"}, "rates": {"about": "By transition-state theory, at kT/h over the highest in free energy of the top and the two sides, with no tunnelling, diffusion or count of equivalent paths. Where two fragments meet, a constant is per site, and is to be multiplied by both coverages. The adsorbate's atoms vibrate harmonically on a rigid slab, with imaginary modes and those under 50 cm⁻¹ raised to that, which understates the entropy of what is loosely bound.", "°C": [200, 300, 400], "forward": {"rev-vdW-DF2_zero_point_change_to_the_top_eV": -0.09, "rev-vdW-DF2_prefactor_over_the_top_at_300_°C_per_s": "2.0e+13", "log10_rate_constant_per_s": {"rev-vdW-DF2": [-2.2, 0.5, 2.5], "r²SCAN+rVV10": [-2.9, 0.0, 2.0], "optB88-vdW": [-2.1, 0.7, 2.6], "RPBE": [-4.3, -1.2, 1.0], "range": [2.2, 1.9, 1.6], "range_without_RPBE": [0.8, 0.7, 0.6]}}, "backward": {"rev-vdW-DF2_zero_point_change_to_the_top_eV": -0.04, "rev-vdW-DF2_prefactor_over_the_top_at_300_°C_per_s": "6.0e+12", "log10_rate_constant_per_s": {"rev-vdW-DF2": [4.0, 5.6, 6.7], "r²SCAN+rVV10": [3.3, 5.0, 6.2], "optB88-vdW": [4.5, 5.9, 7.0], "RPBE": [1.2, 3.2, 4.7], "range": [3.3, 2.7, 2.3], "range_without_RPBE": [1.2, 0.9, 0.8]}}}, "in_rev-vdW-DF2": {"apart": {"Mo(N(CH3)2)2N*": "Mo to 4 Mo; N to 1 Mo (×3)", "Mo(N(CH3)2)N*": "Mo to 4 Mo; N to 1 Mo (×2)", "N(CH3)2*": "N to 2 Mo"}, "along_the_path": {"before": {"eV_against_the_top_on_the_structures_mesh": -0.96, "parting_Mo1–N15_Å": 2.09, "bonded": "Mo to 4 Mo; N to 1 Mo (×2); N to 2 Mo"}, "top": {"eV_against_the_top_on_the_structures_mesh": 0.0, "parting_Mo1–N15_Å": 2.69, "bonded": "Mo to 4 Mo; N to 1 Mo; N to 2 Mo (×2)"}, "after": {"eV_against_the_top_on_the_structures_mesh": -0.39, "parting_Mo1–N15_Å": 3.54, "bonded": "Mo to 4 Mo and 1 N; N to 1 Mo; N to 2 Mo (×2)"}}, "at_the_top": {"bonds_to_the_slab_Å": {"Mo1–Mo(s)": [2.49, 2.71, 3.11, 3.37], "N6–Mo(s)": [2.21], "N15–Mo(s)": [2.37, 2.43], "N20–Mo(s)": [2.12, 2.17]}, "own_bonds_Å": {"Mo1–N6": 2.1, "C2–N6": 1.47, "N6–C7": 1.47, "C11–N15": 1.47, "N15–C16": 1.48, "Mo1–N20": 1.78}, "bader_charge_e": -1.09, "bader_charges_e": {"Mo1": 1.1, "C2": 0.31, "N6": -1.1, "C7": 0.28, "C11": 0.31, "N15": -1.07, "C16": 0.27, "N20": -1.13}, "work_function_eV": {"clean": 4.15, "with_it": 3.36}, "d_band_centre_of_the_bonded_atoms_when_clean_eV": -0.31, "largest_move_of_a_slab_atom_Å": 0.27, "wavenumbers_cm-1": "171i 79 99 105 113 134 144 158 171 184 209 220 234 247 272 276 281 286 332 387 450 465 504 772 871 901 995 1010 1058 1061 1089 1096 1100 1115 1163 1195 1359 1370 1381 1387 1399 1413 1416 1420 1421 1428 1435 1440 2771 2825 2852 2870 2875 2881 2898 2904 2922 2961 2987 3036", "structure_Å": "Mo1 0.00 0.00 1.68; C2 -0.15 2.83 2.81; H3 -0.60 3.83 2.72; H4 0.88 2.88 2.43; H5 -0.13 2.55 3.88; N6 -0.94 1.85 2.04; C7 -2.28 1.76 2.65; H8 -2.20 1.56 3.74; H9 -2.82 2.71 2.52; H10 -2.88 0.96 2.19; C11 -2.18 -2.47 2.46; H12 -2.12 -1.73 3.29; H13 -2.41 -3.46 2.91; H14 -3.04 -2.20 1.82; N15 -0.94 -2.51 1.67; C16 0.14 -2.86 2.62; H17 0.20 -2.12 3.46; H18 1.12 -2.89 2.12; H19 -0.05 -3.85 3.08; N20 1.73 0.29 1.36; Mo(s) -0.77 -1.26 -0.33; Mo(s) 2.20 1.71 -0.22; Mo(s) -0.78 1.82 -0.17; Mo(s) 2.24 -1.02 -0.22; Mo(s) -0.84 -4.03 -0.22"}}, "run_times": ["a search for a fragment's poses with the learned potential PET-MAD (128 atoms): 1,356 s on 16 vCPUs (Intel Xeon).", "a search for a step's saddles with the learned potential PET-MAD (128 atoms): 1,803 s on 16 vCPUs (Intel Xeon).", "rev-vdW-DF2 search for a saddle and its ends in our DFT code, with the learned potential PET-MAD choosing the steps, 2 runs (128 atoms): 2,104 to 3,264 s each on 16 vCPUs (AMD EPYC, Intel Xeon).", "rev-vdW-DF2 relaxation of a slab in our DFT code (108 atoms): 56 s on 16 vCPUs (AMD EPYC).", "rev-vdW-DF2 single point on a slab in our DFT code, with a search for lower electronic states, 2 runs (108 atoms): 31 to 1,487 s each on 16 vCPUs (AMD EPYC, Intel Xeon).", "r²SCAN+rVV10 single point on a slab in our DFT code, with a search for lower electronic states, 2 runs (108 to 128 atoms): 227 to 449 s each on 16 vCPUs (AMD EPYC, Intel Xeon).", "optB88-vdW single point on a slab in our DFT code, with a search for lower electronic states, 2 runs (108 to 128 atoms): 95 to 149 s each on 16 vCPUs (Intel Xeon).", "RPBE single point on a slab in our DFT code, with a search for lower electronic states, 2 runs (108 to 128 atoms): 122 to 227 s each on 16 vCPUs (Intel Xeon).", "searches for saddles and their ends with a learned potential, and not DFT (128 atoms): 26 s on one shared H100.", "rev-vdW-DF2 single point on a slab in our DFT code, with a search for lower electronic states (128 atoms): 568 s on 32 vCPUs (Intel Xeon).", "rev-vdW-DF2 force constants of an adsorbate by finite differences in our DFT code, 4 runs (128 atoms): 1,163 to 2,951 s each on 16 vCPUs (AMD EPYC, Intel Xeon)."]}